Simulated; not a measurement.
{"formula": "Ta4MoSe10", "space_group": "R3m", "property": "Bader charges", "method": {"name": "r²SCAN+rVV10, with Bader's analysis of the density", "program": "our DFT code", "known_error": "In our tests on over 100 crystals, our DFT code's and VASP's mean charges of an element differed by 0.01 e in the median, and by about 0.3 e at most, in perchlorates, where our DFT code's match a calculation with all the electrons."}, "notes": ["Sites are numbered by element in the order of the structure's list, and are given only where an element's atoms differ by 0.05 e or more.", "A Bader charge is not an oxidation state: in a salt it's usually smaller, and in an alloy it also counts how the atoms share the space.", "Our own script averages the atoms' charges, and gives any maximum of the density on a bond between two like atoms of a non-metal or metalloid to those atoms.", "Electrons between the atoms, as in an electride, count as an atom's unless the density has a maximum there.", "The values leave out spin–orbit coupling.", "The remaining notes are on the crystal's structure and ground state.", "The magnetic orders were compared without spin–orbit coupling, which is strong on Ta, and can change which is lowest."], "caution": "The crystal's structure or ground state is in some doubt; see the notes after the results.", "values": {"mean_charges_e": {"Ta": 1.63, "Mo": 1.1, "Se": -0.76}, "charges_of_unlike_sites_e": {"Se1": -0.82, "Se2": -0.82, "Se3": -0.82, "Se4": -0.82, "Se5": -0.54, "Se6": -0.54, "Se7": -0.82, "Se8": -0.82, "Se9": -0.82, "Se10": -0.82}, "mean_basin_volumes_Å3": {"Ta": 13.8, "Mo": 14.5, "Se": 26.0}}, "structure": {"cell": {"a": 3.427, "c": 97.103}, "sites": [["Ta", "3a", 0, 0, 0], ["Ta", "3a", 0, 0, 0.1993], ["Ta", "3a", 0, 0, 0.4004], ["Ta", "3a", 0, 0, 0.5996], ["Mo", "3a", 0, 0, 0.8], ["Se", "3a", 0, 0, 0.0498], ["Se", "3a", 0, 0, 0.0843], ["Se", "3a", 0, 0, 0.2491], ["Se", "3a", 0, 0, 0.2836], ["Se", "3a", 0, 0, 0.45], ["Se", "3a", 0, 0, 0.4833], ["Se", "3a", 0, 0, 0.6495], ["Se", "3a", 0, 0, 0.6839], ["Se", "3a", 0, 0, 0.8488], ["Se", "3a", 0, 0, 0.8832]], "relaxed_in": "r²SCAN+rVV10", "starting_structure": "a calculated one from the Materials Project"}, "ground_state": {"method": "r²SCAN+rVV10", "program": "our DFT code", "energy_above_hull_meV_per_atom": 11, "magnetic_order": "ferromagnetic", "kind_of_order_is_decided_in_this_method": false}, "notes_on_the_results": {"notes": ["The remaining notes are on the crystal's structure and ground state.", "The crystal lies 11 meV per atom above another structure of this formula, one from the Materials Project in space group Cm.", "The magnetic order is undecided, since the lowest states are too close to rank with confidence. DFT often gives a metal weak moments that the real one lacks, so this one's may not be real."]}, "run_times": {"this_property": ["Our DFT code, r²SCAN+rVV10 single point with Bader charges (15 atoms, 512 k-points, spin-polarised): 3.6 min on 16 vCPUs (Intel Xeon)."]}}